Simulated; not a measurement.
{"formula": "La2NiO4", "space_group": "Cmce", "property": "orbital make-up of the electronic states", "method": {"name": "r²SCAN+U (U = 2.4 eV on Ni), with Löwdin's projections of the states", "program": "our DFT code", "known_error": "In our tests on eleven compounds of Cr to Ni, VASP's U, which acts on other orbitals than our DFT code's, gave the d states 1 to 9 points more of the valence edge, in one made the lowest empty state another band's, and moved the d states' centre up by up to 0.4 eV and the anion's p down by up to 0.6 in the five where those were compared, while another choice of orbitals often changes a share by 10 to 60% of itself."}, "notes": ["Our DFT code projects the states on free atoms' orbitals, made orthogonal by Löwdin's method, and our own script averages over energy, so counts and shares are approximate.", "A shell's centre is the mean energy of the middle 80% of its filled states, over all its element's atoms, and its marks are the means around their 10% and 90% points. Its count includes its share of the bonds, so a formally empty shell has one too.", "What a shell has below the lowest energy that is counted, as in the 2s bands of N, O and F, is left out, so its count can be short.", "Energies are from the valence-band top, and states are counted down to −12 eV. A shell may have gaps between its marks, so its centre is a mean and needn't be a level. Weight in a distant band can pull a mark far out, and the centre too.", "The U lowers the filled states of the shell that it acts on and raises the empty ones, so these figures depend on its size.", "The shares of the highest filled and the lowest empty state are means over any states that are degenerate with them. Those within 0.3 eV can differ, since a flatter band nearby can outweigh that state.", "The rest of the states lies in shells that aren't named, such as most elements' outer s, or in no orbital, as between the atoms. Most metals' empty p shells aren't projected on, so their neighbours' counts and shares take in part of that weight.", "The d shell of La is wide enough to take in part of the neighbours' states, so its weight in the filled states can be too high.", "The f shell of La is empty in the free atom, so its count is mixed in from other states, and its weight in the filled states depends much on the projection.", "r²SCAN puts the empty f levels of La too low, so their share of the lowest empty states can be too high.", "The remaining notes are on the crystal's structure and ground state.", "In our tests on oxides of divalent Mn or Ni, the gap in r²SCAN with a U was mostly too narrow, by up to 1.8 eV.", "r²SCAN+U can choose the wrong magnetic order, or give one to a crystal that really has none."], "structure": {"cell": {"a": 5.475, "b": 12.445, "c": 5.609}, "sites": [["La", "8f", 0, 0.1366, 0.4873], ["Ni", "4a", 0, 0, 0], ["O", "8e", 0.25, 0.4866, 0.25], ["O", "8f", 0, 0.1778, 0.0526]], "relaxed_in": "r²SCAN+U (U = 2.4 eV on Ni)", "starting_structure": "a measured one from the Crystallography Open Database"}, "values": {"filled_shells": {"La 5d": {"electrons_per_atom": 1.2, "centre_eV": -3.3, "lower_mark_eV": -4.9, "upper_mark_eV": -1.7}, "La 4f": {"electrons_per_atom": 0.2, "centre_eV": -2.43, "lower_mark_eV": -4.3, "upper_mark_eV": -1.2}, "Ni 3d": {"electrons_per_atom": 8.2, "centre_eV": -2.88, "lower_mark_eV": -5.3, "upper_mark_eV": -0.9}, "O 2p": {"electrons_per_atom": 4.9, "centre_eV": -2.82, "lower_mark_eV": -4.9, "upper_mark_eV": -1.2}}, "shares_within_0.3_eV_of_the_valence_band_top_percent": {"O 2p": 62, "Ni 3d": 33, "La 4f": 1, "La 5d": 1, "the rest": 4}, "shares_within_0.3_eV_of_the_conduction_band_bottom_percent": {"La 5d": 65, "La 4f": 24, "O 2p": 6, "the rest": 5}, "shares_of_the_highest_filled_state_percent": {"O 2p": 67, "Ni 3d": 29, "La 4f": 1, "the rest": 3}, "shares_of_the_lowest_empty_state_percent": {"La 5d": 70, "La 4f": 18, "O 2p": 7, "the rest": 5}}, "ground_state": {"method": "r²SCAN+U", "program": "our DFT code", "energy_above_hull_meV_per_atom": 10, "magnetic_order": "antiferromagnetic"}, "run_times": {"this_property": ["Our DFT code, r²SCAN+U single point with density of states (14 atoms, 5×5×5 k-mesh, 1,210-point k-mesh for the density of states, spin-polarised): 2.1 min on 16 vCPUs (AMD EPYC)."]}}